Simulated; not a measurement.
{"defect": "interstitial O", "place": "7.1 Å into the amorphous HfO₂ from interface 2, the lower (001) face of Si under HfO₂", "stack": "HfO₂ on Si(001)", "series": ["interstitial O in a stack of HfO₂ on Si(001), by its depth at interface 1, the upper (001) face of Si under HfO₂"], "model": "The clean cell has 237 atoms and is 10.9 × 10.9 Å in the plane. It repeats 17 Å of Si and 14 Å of amorphous HfO₂, with no vacuum. The cell is a periodic stack of 17 Å of Si(001), at its own r²SCAN lattice in the plane, and 14 Å of amorphous HfO₂, of about 10.0 g/cm³. The channel's two faces have 24 Si–O and 4 Si–H bonds, and 2 Si–Si between their own atoms. The film has just enough oxygen to close every shell. The learned potentials NEP89 and PET-MAD melted the film and cooled it over about 160 ps, with restraints that kept the faces' chosen bonds, the layers and a small dipole, and kept it from crystallising. It was chosen from several such quenches for a clean gap and a weak field in the channel, in r²SCAN. r²SCAN made and undid 24 defects in it, to let it settle, and relaxed its atoms and its period. A real interface has many local structures, and this is only one model.", "method": "Plane-wave PAW DFT in our DFT code, with waves that fade out about a cutoff of 510 eV and end at 561, the one k-point (¼, ¼, ¼) and 0.01 eV of Gaussian smearing. The meta-GGA r²SCAN and the screened hybrid HSE06 each relaxed all the atoms, at a fixed lattice. The learned potential PET-MAD, which knows no charge, relaxed 116 starts near this site and proposed 32 forms. Rough neutral single points, and then the relaxed states' orbitals, suggested which charges could be stable with the Fermi level between about -1.6 and 2.7 eV on HSE06's scale below. No charge past ±4 was tried, nor past ±2 in a cell that differs from the clean one only by an O atom or an added H. r²SCAN relaxed the likeliest forms, and some that were built by rule, with the charge 0, −1 or −2. In each charge that it held, it also relaxed any new form among the lowest two that another learned potential found from those forms and 32 or more distortions. That search had two rounds, whose starts and forms are counted together, repeats included. The second had more and other distortions, and handed up to twice as many forms to r²SCAN. HSE06 relaxed the lowest of them and further starts, with the charge 0, −1 or −2. Each charge's lowest state was then solved again, in every functional, with a free spin and a search for lower electronic states. A charge counts only if it stays at the defect. Its periodic images are removed by this study's own solution of Komsa and Pasquarello's model, with a Gaussian charge and a fitted dipole between layers of calculated permittivity, lined up at the far atoms. As a check, HSE06 relaxed each state again in a cell of twice the area, without that search. A layer's band edges are calculated apart, in the same functional on a k-mesh, and lined up by the potential at its inner atoms. They are the bulk material's, and lack a thin layer's confinement, though a monolayer's are those of the lone sheet. A crystal's have r²SCAN's shift from spin–orbit coupling, which nothing else has, and a glass's lie in the tails of its bands. No energy has vibrations or temperature.", "known_errors": "Against 10 measured levels of dangling bonds at Si and SiC under SiO₂, HSE06 was 0.58 eV off on average (28% of the gap). That failed our check, as it did no better between like cases than predicting no change. On Si its +1/0 levels were on average 0.31 eV too low (28%), and its 0/−1 levels 0.13 eV too high (12%). On SiC those of a C adatom over a second-layer C, which may not be the measured centre, were 2.01 eV too high (62%). Against 46 measured levels of main-group defects in bulk crystals, placed in the middle of such stacks' channels, HSE06 gave a value for 43, and was 0.13 eV off on average (7% of the gap). That missed our marks, but beat predicting no change between like cases. Against 24 measured levels of transition metals placed likewise, HSE06 was 0.18 eV off on average (13% of the gap). That passed our check. Against 9 measured levels in insulators, which are less surely assigned, HSE06 gave a value for 7, and was 0.54 eV off on average (8% of the insulator's calculated gap), mostly too low. That missed our marks, but beat predicting no change between like cases. Against 36 measured valence offsets at insulators, HSE06 was 0.73 eV off on average (36% of their size), mostly too low. That missed our marks, but beat predicting no change between like cases. HSE06's isotropic hyperfine couplings were a median of 22% from 9 measured ones. That missed our marks, but beat predicting no change between like cases. This stack's HSE06 barrier for holes from Si into amorphous HfO₂, as a mean over its interfaces, is 0.20 eV (8%) under the median of 6 laboratories' measurements, which span 0.6 eV. This stack's HSE06 barrier for electrons from the valence edge of Si into amorphous HfO₂, as a mean over its interfaces, is 0.07 eV (2%) under one laboratory's measurement. A 4×4 k-mesh moved r²SCAN's formation energies of seven defects by up to 0.03 eV (about 1%) in a stack on Si that is 12 Å wide, and a Si vacancy's by 0.18 eV (about 5%) in one of 11 Å. The search for forms had one round unless the method says two, and it can miss a lower one, above all in a glass. After one round, a harder search put some charge over 0.1 eV lower in r²SCAN in 18 of 70 random defects, by 0.55 eV on average (19% of those formation energies) and up to 1.3. After two, a third round did so in 8 of 50 others, by 0.47 eV on average (23% of those formation energies) and up to 1.0. A state with fewer than two unpaired electrons had our DFT code's light search for lower electronic states, and its standard one lowered none of 180 such states. In 139 defects, VASP's r²SCAN levels on the same structures differed by 0.02 eV on average (0.8% of the first layer's HSE06 gap).", "notes": ["In HSE06 these atoms have left their sites in the clean stack, by up to 1.6 Å: in charge −2, Hf148 and O221. The energies and levels of such a charge include that rearrangement.", "A cell of twice the area moves HSE06's energy of charge −2 by -0.15 eV, so the values aren't converged to better than that.", "The defect may have further levels in its own layer's wider gap, since a charge whose orbital lies in the bands of Si can't be kept on it here.", "In charge −2 it lies 5.8 Å into the amorphous HfO₂ from interface 2, the lower (001) face of Si under HfO₂.", "At a level outside the gap of Si, one of the two charges would in time give its carrier to those bands. It stays at the defect here, since this thin cell's gap is wider or its own atoms hold it."], "conventions": "Edges, levels and orbitals count from each functional's own valence edge of Si, where that layer comes nearest to the defect. A formation energy has the Fermi level there, and exchanges atoms with O₂ molecules. Atoms keep their numbers in the clean stack. The near atoms' places count from the defect's centre, with z across the layers. Each is at its periodic image nearest that, so a bond may cross the cell's edge. An IAO charge is an atom's charge in our DFT code's intrinsic atomic orbitals. A distortion includes any shift of whole layers against each other, which so small a cell can exaggerate.", "band_edges_eV": {"HSE06": {"Si": {"valence": 0.0, "conduction": 1.13}, "amorphous HfO₂": {"valence": -2.62, "conduction": 2.93}}, "HISS": {"Si": {"valence": 0.0, "conduction": 1.41}, "amorphous HfO₂": {"valence": -2.98, "conduction": 3.38}}, "TASK": {"Si": {"valence": 0.0, "conduction": 1.0}, "amorphous HfO₂": {"valence": -2.37, "conduction": 2.95}}, "r²SCAN": {"Si": {"valence": 0.0, "conduction": 0.76}, "amorphous HfO₂": {"valence": -2.1, "conduction": 2.35}}, "G₀W₀ from HSE06, in the bulk crystal, on HSE06's scale, with no like correction to the defect's levels": {"known_error": "G₀W₀'s edges aren't shown to be better than the hybrids'. It has no vertex terms or vibrations, its gap of Si is 1.41 eV, or 26% over the 1.12 measured at room temperature, and a start from r²SCAN made seven crystals' gaps 6 to 15% narrower.", "Si": {"valence": -0.55, "conduction": 0.86}}}, "lowest held charges as the Fermi level rises through the gap of Si": {"HSE06": ["−2"], "HISS": ["−2"], "TASK": ["−2"], "r²SCAN": ["−2"]}, "charge_transition_levels": [{"charges": "0/−2", "eV": {"HSE06": -1.17, "HISS": -1.04, "TASK": -1.87, "r²SCAN": -1.45}, "against Si": {"under the valence edge": ["HSE06", "HISS", "TASK", "r²SCAN"]}, "in_HSE06": {"both_charges_can_be_the_lowest": true, "mass_weighted_distortion_angstrom_root_u": 35.2, "note": "The two charges differ in their bonds, so the distortion and any relaxation energy include that rebonding, which may have a barrier.", "from the edges of Si, eV": {"over_valence": -1.17, "under_conduction": 2.3}, "from the edges of amorphous HfO₂, eV": {"over_valence": 1.45, "under_conduction": 4.1}, "eV in a cell of twice the area": -1.24}}], "charge_states": [{"charge": "0", "formation_energy_eV": {"HSE06": 1.2, "HISS": 1.1, "r²SCAN": 1.06}, "in_HSE06": {"net_spin_moment_mu_B": 0, "atoms": [{"atom": "O238", "bonds_angstrom": {"O140": 1.417, "Hf148": 2.111, "Hf215": 2.182}, "bond_angles_degrees": [74.4, 131.1, 142.2], "iao_charge": -0.39}, {"atom": "O158", "bonds_angstrom": {"Hf169": 2.005, "Hf147": 2.156, "Hf143": 2.303}, "bond_angles_degrees": [101.9, 125.6, 132.5], "iao_charge": -0.82, "iao_charge_in_the_clean_stack": -0.84}, {"atom": "Hf215", "bonds_angstrom": {"O233": 1.95, "O221": 2.027, "O151": 2.053, "O161": 2.13, "O238": 2.182, "O128": 2.285}, "iao_charge": 1.6, "iao_charge_in_the_clean_stack": 1.61}], "new_bonds_angstrom": {"O140–O238": 1.42, "Hf148–O238": 2.11, "Hf215–O238": 2.18}, "broken_bonds_angstrom": {"O158–Hf215": 3.16}, "largest_move_of_a_host_atom_angstrom": {"within 5 Å": 0.36, "beyond": 0.42}, "included_correction_for_periodic_images_eV": -0.01, "near_atoms_angstrom": {"O238": [0.0, 0.0, 0.0], "O140": [-1.07, 0.48, -0.8], "Hf148": [0.12, -1.08, -1.81], "Hf215": [1.23, 1.0, 1.5], "O188": [0.34, -2.49, -0.2], "O221": [2.19, -0.74, 1.08], "O233": [0.63, 2.5, 0.42], "O200": [0.87, 1.03, -2.36], "O161": [-0.45, 0.76, 2.78], "O128": [2.7, 1.21, -0.24], "O216": [-2.31, -1.53, 1.2], "Hf190": [-2.99, -0.48, -0.44], "O162": [-1.93, -2.01, -1.36], "O231": [-2.83, 0.92, 0.98], "O229": [2.15, -1.43, -1.96], "Hf171": [-1.41, 1.97, -2.37], "Hf206": [1.74, -2.65, 1.33], "O151": [2.77, 2.02, 2.39], "Hf143": [-0.47, 1.64, 4.61], "O158": [1.73, 0.98, 4.62], "Hf169": [2.61, -0.82, 4.76], "Hf147": [2.76, 2.85, 4.37]}}, "change of HSE06's formation energy in a cell of twice the area, eV": -0.01, "higher_forms_without_the_electronic_search": {"r²SCAN": [{"eV_higher": 0.3, "net_spin_moment_mu_B": 0, "new_bonds_angstrom": {"Hf212–O238": 2.11, "O231–O238": 1.48, "Hf235–O238": 2.16}, "broken_bonds_angstrom": {"O158–Hf215": 3.05}}, {"eV_higher": 0.34, "net_spin_moment_mu_B": 0, "new_bonds_angstrom": {"Hf179–O181": 2.56, "Hf190–O238": 2.1, "Hf212–O238": 2.31, "Hf217–O238": 2.55, "O231–O238": 1.51}}, {"eV_higher": 0.54, "net_spin_moment_mu_B": 0, "new_bonds_angstrom": {"Hf160–O238": 2.22, "Hf215–O238": 2.09, "O233–O238": 1.48}, "broken_bonds_angstrom": {"O128–Hf215": 3.14}}]}}, {"charge": "−2", "formation_energy_eV": {"HSE06": -1.14, "HISS": -0.99, "r²SCAN": -1.85}, "in_HSE06": {"net_spin_moment_mu_B": 0, "atoms": [{"atom": "O238", "bonds_angstrom": {"Hf215": 1.934, "Hf148": 2.079, "Hf206": 2.163}, "bond_angles_degrees": [101.5, 113.1, 142.7], "iao_charge": -0.72}, {"atom": "O109", "bonds_angstrom": {"Si98": 1.598, "Hf141": 1.994}, "bond_angles_degrees": [174.8], "iao_charge": -0.86, "iao_charge_in_the_clean_stack": -0.85}, {"atom": "Hf138", "bonds_angstrom": {"O144": 1.957, "O177": 2.079, "O200": 2.135, "O189": 2.138, "O214": 2.194, "O226": 2.289, "O105": 2.72}, "iao_charge": 1.54, "iao_charge_in_the_clean_stack": 1.54}, {"atom": "O123", "bonds_angstrom": {"Si5": 1.614, "Hf169": 2.058}, "bond_angles_degrees": [140.2], "iao_charge": -0.88, "iao_charge_in_the_clean_stack": -0.88}, {"atom": "Hf211", "bonds_angstrom": {"O184": 1.978, "O181": 2.017, "O175": 2.034, "O131": 2.048, "O202": 2.071}, "iao_charge": 1.54, "iao_charge_in_the_clean_stack": 1.56}, {"atom": "O128", "bonds_angstrom": {"Hf220": 2.08, "Hf136": 2.112, "Hf148": 2.164}, "bond_angles_degrees": [96.4, 102.5, 141.5], "iao_charge": -0.79, "iao_charge_in_the_clean_stack": -0.74}, {"atom": "Hf215", "bonds_angstrom": {"O238": 1.934, "O233": 2.002, "O161": 2.055, "O151": 2.067, "O158": 2.224, "O197": 2.589}, "iao_charge": 1.56, "iao_charge_in_the_clean_stack": 1.61}, {"atom": "O132", "bonds_angstrom": {"Hf224": 2.053, "Hf166": 2.116, "Hf135": 2.229}, "bond_angles_degrees": [98.5, 99.9, 108.1], "iao_charge": -0.79, "iao_charge_in_the_clean_stack": -0.78}], "new_bonds_angstrom": {"O118–Hf143": 2.67, "O128–Hf148": 2.16, "Hf135–O150": 2.16, "Hf135–O188": 2.28, "Hf148–O233": 2.74, "Hf148–O238": 2.08, "O178–Hf236": 2.09, "O197–Hf215": 2.59, "Hf206–O238": 2.16, "Hf215–O238": 1.93, "O221–Hf223": 2.07}, "broken_bonds_angstrom": {"O109–Hf138": 3.2, "O123–Hf211": 3.2, "O128–Hf215": 3.15, "O132–Hf154": 2.84, "Hf135–O178": 3.9, "Hf135–O234": 3.27, "Hf143–O158": 2.89, "O144–Hf171": 2.97, "Hf148–O150": 3.58, "Hf148–O162": 3.76, "Hf148–O189": 3.76, "Hf166–O178": 3.28, "Hf206–O237": 3.39, "Hf215–O221": 3.83}, "largest_move_of_a_host_atom_angstrom": {"within 5 Å": 1.52, "beyond": 0.94}, "included_correction_for_periodic_images_eV": -0.21, "near_atoms_angstrom": {"Hf148": [0.76, -0.2, -0.71], "O140": [-1.17, 0.19, -0.93], "O238": [0.93, -0.38, 1.35], "O188": [0.37, -2.27, -0.2], "O233": [0.47, 2.22, 0.53], "O200": [0.68, 1.25, -2.28], "O128": [2.58, 0.91, -0.38], "Hf215": [0.92, 1.32, 2.26], "O229": [1.91, -1.09, -2.02], "O216": [-2.28, -1.45, 1.31], "Hf190": [-2.99, -0.52, -0.44], "Hf171": [-1.45, 1.8, -2.2], "O231": [-2.91, 0.93, 1.0], "Hf206": [1.57, -2.44, 1.55], "O161": [-0.89, 0.88, 3.11], "O162": [-2.29, -2.39, -1.11], "Hf136": [1.95, 2.68, -1.34], "O221": [3.27, -1.52, 1.24], "O184": [-0.18, -3.35, 2.26], "O189": [-1.09, 0.64, -3.88], "Hf135": [1.75, -3.3, -1.7], "Hf220": [4.04, -0.57, -0.49], "O131": [1.31, -1.68, 3.59], "O151": [2.77, 2.26, 2.36], "Hf138": [0.79, 1.51, -4.39], "O158": [1.72, 1.0, 4.31], "O175": [-1.8, -1.72, 4.07], "Hf166": [3.05, -0.82, -3.82], "O214": [1.81, 3.17, -3.38], "O226": [1.18, -0.71, -4.78], "O197": [0.39, 3.15, 4.02], "Hf211": [-0.18, -2.94, 4.2], "O132": [2.48, -2.85, -3.76], "Hf169": [2.58, -0.78, 4.77], "O177": [2.84, 1.19, -4.55], "Hf224": [0.69, -2.7, -4.74], "O144": [-0.3, 3.12, -4.61], "Hf141": [-2.1, -0.52, -5.16], "O202": [-1.59, -4.45, 4.35], "O181": [1.22, -4.16, 4.98], "O109": [-1.04, 0.22, -6.67], "O123": [1.71, -1.62, 6.43], "O105": [0.91, 1.95, -7.07], "Si98": [-0.21, 0.95, -7.83], "Si5": [2.09, -2.51, 7.72]}}, "change of HSE06's formation energy in a cell of twice the area, eV": -0.15, "higher_forms_without_the_electronic_search": {"HSE06": [{"eV_higher": 0.18, "net_spin_moment_mu_B": 0, "new_bonds_angstrom": {"Hf135–O150": 2.34, "Hf135–O188": 2.19, "Hf148–O238": 2.24, "O178–Hf236": 2.12, "Hf206–O238": 2.14, "Hf215–O238": 1.98, "O221–Hf223": 2.09}, "broken_bonds_angstrom": {"O123–Hf211": 3.16, "Hf135–O178": 3.67, "Hf135–O234": 2.84, "Hf142–O172": 3.12, "Hf166–O178": 3.18, "Hf206–O237": 3.11, "Hf215–O221": 3.06}}], "r²SCAN": [{"eV_higher": 0.11, "net_spin_moment_mu_B": 0, "new_bonds_angstrom": {"Hf135–O150": 2.34, "Hf135–O188": 2.19, "Hf148–O238": 2.24, "O178–Hf236": 2.12, "Hf206–O238": 2.14, "Hf215–O238": 1.99, "O221–Hf223": 2.1}, "broken_bonds_angstrom": {"O123–Hf211": 3.08, "Hf135–O178": 3.67, "Hf142–O172": 3.11, "Hf166–O178": 3.17, "Hf206–O237": 3.11, "Hf215–O221": 3.04}}, {"eV_higher": 0.15, "net_spin_moment_mu_B": 0, "new_bonds_angstrom": {"Hf135–O191": 2.39, "Hf146–O203": 2.6, "Hf148–O238": 2.16, "O159–Hf190": 2.81, "O162–Hf205": 2.4, "O178–Hf236": 2.14, "Hf206–O238": 2.12, "Hf215–O238": 1.98, "O221–Hf223": 2.07}, "broken_bonds_angstrom": {"O109–Hf138": 3.13, "O123–Hf211": 2.85, "Hf135–O178": 2.92, "Hf135–O229": 3.1, "O144–Hf171": 3.2, "Hf148–O162": 3.34, "Hf148–O189": 3.33, "Hf166–O178": 3.29, "Hf206–O237": 3.38, "Hf215–O221": 3.24}}, {"eV_higher": 0.55, "net_spin_moment_mu_B": 0, "new_bonds_angstrom": {"Hf170–O238": 2.07, "Hf190–O238": 2.21, "Hf205–O216": 2.03, "Hf212–O238": 2.01}, "broken_bonds_angstrom": {"O123–Hf211": 3.01, "O162–Hf170": 2.9, "Hf212–O216": 3.81}}, {"eV_higher": 1.37, "net_spin_moment_mu_B": 0, "new_bonds_angstrom": {"Hf135–O150": 2.33, "Hf135–O188": 2.2, "O178–Hf236": 2.15, "Hf206–O238": 2.29, "Hf212–O238": 2.13, "Hf215–O238": 2.06}, "broken_bonds_angstrom": {"Hf135–O178": 3.69, "Hf135–O234": 2.93, "Hf142–O172": 2.98, "O158–Hf215": 3.45, "Hf166–O178": 3.15, "O187–Hf212": 3.09, "Hf206–O237": 3.11}}, {"eV_higher": 1.78, "net_spin_moment_mu_B": 0, "new_bonds_angstrom": {"O118–Hf143": 2.51, "O128–Hf217": 2.3, "O131–Hf215": 2.64, "Hf148–O221": 2.66, "Hf170–O238": 2.35, "Hf212–O238": 2.13, "Hf215–O238": 2.14}, "broken_bonds_angstrom": {"O109–Hf138": 2.97, "O128–Hf215": 3.09, "Hf143–O158": 3.56, "O158–Hf215": 4.06, "Hf171–O200": 2.92}}, {"eV_higher": 1.92, "net_spin_moment_mu_B": 0, "new_bonds_angstrom": {"O118–Hf143": 2.63, "Hf206–O238": 2.77, "Hf212–O238": 2.03, "Hf215–O238": 2.02}, "broken_bonds_angstrom": {"O123–Hf211": 3.05, "O128–Hf215": 3.14, "Hf143–O158": 2.87, "O187–Hf212": 2.87}}, {"eV_higher": 2.07, "net_spin_moment_mu_B": 0, "new_bonds_angstrom": {"Hf129–O233": 2.05, "Hf136–O238": 2.18, "Hf160–O238": 2.11, "Hf170–O183": 2.07, "Hf179–O233": 2.29, "Hf215–O238": 1.93}, "broken_bonds_angstrom": {"Hf129–O183": 3.06, "Hf136–O233": 3.74, "O158–Hf215": 3.23}}]}}], "to_add_to_HSE06's_formation_energies_eV": {"with O from amorphous HfO₂ that is in equilibrium with the element Hf": 5.2}, "charges_tried_and_not_held": {"HSE06": {"−1": "a hole lay in the stack's own filled states, wholly or in part"}, "r²SCAN": {"−1": "a hole lay in the stack's own filled states, wholly or in part"}}, "agreement_of_the_functionals": {"formation_energies_of_one_sign": "2 of 2"}, "run_times": ["r²SCAN relaxation in our DFT code (237 atoms): 120 s on 16 vCPUs (AMD EPYC).", "search of the defect's forms with the learned potential PET-MAD, 2 runs (238 atoms): 722 to 845 s each on 16 vCPUs (AMD EPYC).", "r²SCAN single point with a search for lower states in our DFT code (237 atoms): 243 s on 16 vCPUs (AMD EPYC).", "r²SCAN rough single points on the proposed forms in our DFT code, 7 runs (238 atoms): 194 to 242 s each on 16 vCPUs (AMD EPYC 9755).", "r²SCAN relaxation in our DFT code, 21 runs (237 to 238 atoms): 13 to 30 s each on one H100.", "relaxations with a learned potential, and not DFT, 4 runs (238 atoms): 7 to 15 s each on one shared H100.", "r²SCAN single point with a search for lower states in our DFT code, 2 runs (238 atoms): 19 to 20 s each on one H100.", "HSE06 relaxation in our DFT code (237 atoms): 712 s on 16 vCPUs (AMD EPYC).", "HSE06 single point with a search for lower states in our DFT code (237 atoms): 1,194 s on 32 vCPUs (AMD EPYC).", "HSE06 relaxation in our DFT code, 7 runs (238 to 475 atoms): 21 to 63 s each on one H100.", "HSE06 single point with a search for lower states in our DFT code, 2 runs (238 atoms): 62 s each on one H100.", "HISS single point with a search for lower states in our DFT code, 2 runs (238 atoms): 78 to 98 s each on one H100.", "HISS single point with a search for lower states in our DFT code (237 atoms): 1,365 s on 32 vCPUs (AMD EPYC).", "TASK single point with a search for lower states in our DFT code, 2 runs (238 atoms): 17 s each on one H100.", "TASK single point with a search for lower states in our DFT code (237 atoms): 240 s on 16 vCPUs (AMD EPYC).", "HSE06 relaxation in our DFT code (474 atoms): 61 s on one H200."]}